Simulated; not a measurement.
{"formula": "V5Mo4Au", "space_group": "P4/mmm", "property": "relaxed structure and formation energy", "method": {"name": "r²SCAN", "program": "dft", "known_error": "On magnetic metals in our tests, it missed measured formation enthalpies by 0.08 eV per atom and volumes by 2% on average. Its competing phases and elements may have used any of our builds. Put on one zero, their energies agreed within 0.13 meV per atom in nine of ten, but about one magnetic run in fifty ended in another state."}, "notes": ["A learned potential took the relaxation's first steps, and DFT finished it. No distortion of lower symmetry was looked for, except any that an order of spins or orbitals brings, so the crystal may be unstable against one.", "The values with spin–orbit coupling rest on a further run, with no atom moved and the spins started along c. All the others leave it out.", "The hull is built from a list of measured and predicted phases of these elements, in the same method. Most of those were relaxed by a learned potential and then loosely by DFT, which in a few left the potential's cell as it was.", "In our tests the cohesive energies of 22 transition metals missed by 0.4 eV per atom on average, and a compound carries its elements' errors in proportion.", "The states at the Fermi level are averaged over about 0.1 eV.", "A label such as V1 counts that element's sites, in the structure's order.", "The formation energy is relative to bcc V, bcc Mo and fcc Au.", "Our list of phases has no other structure of this formula, so none was compared.", "r²SCAN can give a metal moments that are too large, or that the real one lacks, and can choose the wrong order."], "caution": "Some of these results are doubtful; see the notes after them.", "values": {"formation_energy_eV_per_atom": -0.1, "energy_above_hull_meV_per_atom": 34, "cohesive_energy_eV_per_atom": 5.03, "band_gap_eV": 0.0, "states_at_fermi_level_per_eV_per_atom": 0.64, "unenhanced_sommerfeld_coefficient_mJ_per_K2_per_mol_of_atoms": 1.51, "density_g_per_cm3": 9.48, "volume_Å3_per_atom": 14.63, "magnetic_order": "ferromagnetic", "kind_of_order_is_decided_in_this_method": false, "net_moment_μB_per_formula_unit": 2.01, "formation_energy_with_spin_orbit_eV_per_atom": -0.108, "band_gap_with_spin_orbit_eV": 0.0, "states_at_fermi_level_with_spin_orbit_per_eV_per_atom": 0.65, "dimensions_of_bonding": 3, "is_polar": false, "nearest_neighbours_Å": {"V–Mo": 2.59, "V–Au": 2.77}, "neighbours": {"V1": "8 Mo at 2.66 Å and 6 V (2 at 3.03 and 4 at 3.09 Å)", "V2": "8 Mo (4 at 2.66 and 4 at 2.67 Å) and 6 V (1 at 2.93, 1 at 3.03 and 4 at 3.09 Å)", "V3": "4 Mo at 2.59 Å, 4 Au at 2.77 Å and 5 V (1 at 2.93 and 4 at 3.09 Å)", "Mo1": "8 V at 2.66 Å and 6 Mo (1 at 3.04, 1 at 3.05 and 4 at 3.09 Å)", "Mo2": "8 V (4 at 2.59 and 4 at 2.67 Å), 5 Mo (1 at 3.05 and 4 at 3.09 Å) and 1 Au at 3.10 Å", "Au": "8 V at 2.77 Å, 4 Au at 3.09 Å and 2 Mo at 3.10 Å"}, "lowest_mixture_of_other_formulas": [{"formula": "V4Mo5", "space_group": "C2/m", "share_of_atoms": 0.72, "formation_energy_eV_per_atom": -0.135, "structure_is_from": "OQMD"}, {"formula": "V3Au", "space_group": "Pm-3n", "share_of_atoms": 0.208, "formation_energy_eV_per_atom": -0.121, "structure_is_from": "the Materials Project"}, {"formula": "VAu2", "space_group": "Immm", "share_of_atoms": 0.072, "formation_energy_eV_per_atom": -0.168, "structure_is_from": "the Materials Project"}], "energy_above_that_mixture_meV_per_atom": 34}, "structure": {"cell": {"a": 3.09, "c": 15.328}, "sites": [["V", "1a", 0, 0, 0], ["V", "2g", 0, 0, 0.1978], ["V", "2g", 0, 0, 0.3889], ["Mo", "2h", 0.5, 0.5, 0.099], ["Mo", "2h", 0.5, 0.5, 0.2978], ["Au", "1d", 0.5, 0.5, 0.5]], "relaxed_in": "r²SCAN", "before_relaxation": {"source": "a calculated one from the Alexandria database", "space_group": "P4/mmm", "cell": {"a": 3.106, "c": 15.393}, "sites": [["V", "1a", 0, 0, 0], ["V", "2g", 0, 0, 0.198], ["V", "2g", 0, 0, 0.3884], ["Mo", "2h", 0.5, 0.5, 0.099], ["Mo", "2h", 0.5, 0.5, 0.2983], ["Au", "1d", 0.5, 0.5, 0.5]]}}, "notes_on_the_results": {"notes": ["The magnetic order is undecided, since the lowest states are too close to rank with confidence."]}, "run_times": {"relaxation_and_ground_state": ["The learned potential PET-OMat, first guess at the structure, which DFT may not use (10 atoms): 13 s on 4 vCPUs (AMD EPYC).", "r²SCAN single point, 10 runs (10 atoms): from 13 s (64 k-points, spin-polarised) to 39 s (576 k-points, spin-polarised) on 4 vCPUs (AMD EPYC), summing to 3.6 min.", "r²SCAN single point, 9 runs (20 atoms, spin-polarised): from 14 s (162 k-points, light settings) to 33 s (200 k-points, light settings) on 16 vCPUs (AMD EPYC), summing to 3.3 min.", "r²SCAN relaxation (10 atoms, 288 k-points, spin-polarised, 5 steps): 15 s on 16 vCPUs (AMD EPYC).", "r²SCAN single point with band energies (10 atoms, 576 k-points, bands at 162 k-points, spin-polarised): 22 s on 16 vCPUs (AMD EPYC).", "r²SCAN single point with density of states (10 atoms, 162 k-points, 1,296-point k-mesh for the density of states, spin-polarised): 16 s on 16 vCPUs (AMD EPYC).", "r²SCAN+SOC single point with density of states (10 atoms, 162 k-points, 1,296-point k-mesh for the density of states): 37 s on 16 vCPUs (AMD EPYC).", "Together these used 92 vCPU-minutes."]}}